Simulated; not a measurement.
{"formula": "CrFe2AlC", "space_group": "P4/mmm", "property": "plasma frequency and Fermi velocity", "method": {"name": "r²SCAN", "program": "The DFT code and BoltzTraP2 26.3.1", "known_error": "In our tests on 28 metals, its plasma frequencies missed the measured ones by 13% in the median and were mostly too high, most of all in the magnets Fe and FeSn, at 1.7 and 2.6 times the measured."}, "notes": ["BoltzTraP2 interpolated the bands from 1963 irreducible k-points. The sums over the Fermi surface are at 300 K, without spin–orbit coupling, averaged over magnetic domains. The plasma frequency is Drude's, unscreened. All electrons are taken to have one mean free path λ, which isn't calculated. Correlations that make electrons heavier are left out.", "These are the figures of the magnetic order that is given, and can change much with that order.", "The remaining notes are on the crystal's structure and ground state.", "r²SCAN puts the magnetic metals Cr, Fe and Co too low in energy beside many of their compounds, so one that has been made can seem unstable, most of all where that element is among its competing phases.", "r²SCAN can give a metal moments that are too large, or that the real one lacks, and can choose the wrong order."], "structure": {"cell": {"a": 3.808, "c": 3.859}, "sites": [["Cr", "1a", 0, 0, 0], ["Fe", "2e", 0, 0.5, 0.5], ["Al", "1c", 0.5, 0.5, 0], ["C", "1b", 0, 0, 0.5]], "relaxed_in": "r²SCAN", "starting_structure": "a calculated one from the Alexandria database"}, "values": {"plasma_frequency_eV": 2.73, "rms_fermi_velocity_1e5_m_per_s": 2.57, "resistivity_times_mean_free_path_1e-16_ohm_m2": 18.0, "lowest_plasma_frequency_eV": 2.64, "highest_plasma_frequency_eV": 2.89, "resistivity_times_mean_free_path_along_best_axis_1e-16_ohm_m2": 14.5, "resistivity_times_mean_free_path_along_worst_axis_1e-16_ohm_m2": 20.5, "spin_polarisation_of_current_percent": -16}, "ground_state": {"method": "r²SCAN", "program": "dft", "energy_above_hull_meV_per_atom": 124, "magnetic_order": "ferrimagnetic"}, "notes_on_the_results": {"notes": ["The plasma frequency is 2.64 eV in the ab plane and 2.89 along c, with a root mean square of 2.73.", "The resistivity times λ is 20.5 × 10⁻¹⁶ Ω m² in the ab plane and 14.5 along c, with a harmonic mean of 18.0.", "The mean plasma frequency is 1.76 eV for the majority spin and 2.08 eV for the minority spin, which add in squares. In these sums the two spins have 0.19 and 0.29 states per eV and atom, with root-mean-square velocities of 2.62 and 2.54 × 10⁵ m/s. With one relaxation time, the current's spin polarisation is 16%, in favour of the minority spin."]}, "run_times": {"this_property": ["r²SCAN single point with band energies, 9 runs (10 atoms, 9×9×9 k-mesh, spin-polarised): from 16 s (bands at 125 k-points) to 33 s (bands at 654 k-points) on 16 vCPUs (AMD EPYC), summing to 3.7 min.", "BoltzTraP2, band interpolation and Boltzmann transport, 4 runs (10 atoms, 10 bands): from 4 s (125 irreducible k-points) to 23 s (1,963 irreducible k-points) on 4 vCPUs (AMD EPYC), summing to 38 s.", "Together these used 61 vCPU-minutes."]}}